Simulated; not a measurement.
{"formula": "CuIn3P2Te2", "space_group": "P-4m2", "property": "point defect", "of": {"defect": "F on Te's site"}, "method": {"name": "HSE06 supercell at one k-point, with the atoms held where r²SCAN+rVV10 left them after a search in PBEsol, and corrected for its size", "program": "VASP 6.6.1, with our DFT code for the band gap and the permittivities, and pydefect 0.10.1 for the correction", "known_error": "Twenty donors' levels were 0.13 eV from measured ones on average, but the eight deeper than 0.1 eV were 0.3 off and the worst 1.2."}, "notes": ["Only the nearest neighbours are listed, so longer bonds may be left out.", "A shallow level's depth isn't the hybrid's own, since the model takes its mass and permittivity from the study in r²SCAN.", "The remaining notes are on the crystal's structure and ground state.", "The ground state's two gaps alone don't show whether spin–orbit coupling has inverted the bands.", "r²SCAN+rVV10 puts Cu's and Ag's filled d levels too high, so such a compound's gap is typically 0.6 to 1.1 eV too narrow, and can close.", "With spin–orbit coupling a gap in r²SCAN+rVV10 is usually too narrow, unless the bands are inverted, so it needn't be nearer the real one than the gap without."], "caution": "Some of these results are doubtful; see the notes after them.", "structure": {"cell": {"a": 4.262, "c": 12.137}, "sites": [["Cu", "1a", 0, 0, 0], ["In", "1d", 0, 0, 0.5], ["In", "2f", 0.5, 0.5, 0.2639], ["P", "2g", 0, 0.5, 0.3817], ["Te", "2g", 0, 0.5, 0.8845]], "relaxed_in": "r²SCAN+rVV10", "starting_structure": "a calculated one, made by putting other elements into a structure from the Materials Project or the Crystallography Open Database and relaxing it with the learned potential PET-OMat"}, "values": {"host_band_gap_eV": 0.8, "stable_charges": [1, 0], "transition_levels": [{"charges": "+1/0", "above_valence_band_eV": 0.8, "below_conduction_band_eV": 0.0, "kind": "shallow donor"}]}, "ground_state": {"method": "r²SCAN+rVV10", "program": "our DFT code", "energy_above_hull_meV_per_atom": 12, "magnetic_order": "none"}, "notes_on_the_results": {"notes": ["Charges from +1 to −3 were calculated, in a supercell of 48 atoms whose images lie 9.5 Å apart. There, at one mean-value k-point, away from Γ, VASP relaxed 19 defect structures with PBEsol, and then, with r²SCAN+rVV10, the best at each charge that the defect held. A relaxation stops, often at its first step in the second functional, once it is predicted to gain under 4 meV more in the first or 8 meV in the second, and that gain is counted. One that runs out of steps may have up to 50 meV left. The size correction (after Kumagai and Oba) uses a static permittivity of 12.0 to 12.2 by axis, from our DFT code's perturbation theory with r²SCAN. That functional gives this crystal a direct gap of only 0.32 eV, so the permittivity is a rough one, from a coarse k-mesh that avoids the points of high symmetry.", "VASP then ran HSE06 on three of the defect's structures and on the perfect cell, with the atoms held. Those are the states that were stable in r²SCAN or might become so, and the hybrid hasn't tested any other charge. The valence-band top is the perfect cell's highest level, moved by r²SCAN's step from its k-point to the true top, and the gap of 0.8 eV is HSE06's by our DFT code. These values leave out spin–orbit coupling, which narrows the ground state's gap by 0.12 eV.", "As the Fermi level rises through the gap, the defect's charge goes from +1 to 0. (+1/0) is shallow: no deeper state of its electron was found, and a hydrogen-like model with a calculated band mass of 0.084 free-electron masses binds it by under 0.01 eV. No negative state was found to be stable in the gap (though the crossing (+1/−1) lies only 0.06 eV inside the conduction band).", "Counting from the valence-band top, the study from r²SCAN+rVV10's energies, in the same gap, has (+1/−1) at 0.65 eV.", "At a charge of +1, it has 2 In at 2.18 Å, where Te had 2 Cu at 2.55 Å and 2 In at 2.79 Å (of which 2 Cu are now 3.97 to 4.04 Å away), and lies 1.2 Å off the site."]}, "run_times": {"this_property": ["Our DFT code, r²SCAN single point, 2 runs (8 atoms): 10 s (50 k-points) and 14 s (243 k-points) on 4 vCPUs (AMD EPYC).", "Our DFT code, r²SCAN single point with band energies, 4 runs (8 atoms): from 10 s (147 k-points, bands at 4 k-points) to 25 s (100 k-points, bands at 78 k-points) on 4 vCPUs (AMD EPYC), summing to 58 s.", "Our DFT code, HSE06 single point with band energies (8 atoms, 147 k-points, bands at 3 k-points): 2.2 min on 16 vCPUs (AMD EPYC).", "Our DFT code, HSE06 single point (8 atoms, 147 k-points): 69 s on 16 vCPUs (AMD EPYC).", "Our DFT code, r²SCAN DFPT permittivity and Born charges with their ground state (8 atoms, 36 k-points): 4.1 min on 4 vCPUs (AMD EPYC).", "Our DFT code, r²SCAN DFPT Γ-point phonons with their ground state (8 atoms, 36 k-points): 12 min on 4 vCPUs (AMD EPYC).", "pydefect, finite-size charge corrections, 22 runs: 2 to 3 s each on 4 vCPUs, summing to 61 s.", "Its runs, timed or not, include those on the perfect crystal, and the semilocal search for the defect's structures."]}}